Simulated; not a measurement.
{"formula": "NiVO4", "space_group": "Cm", "property": "band gap and magnetic moments under pressure", "method": {"name": "r²SCAN+U (U = 2.4 eV on Ni and 1 eV on V), from cells of slightly less and more volume with the shape and atoms relaxed, at 0 K", "program": "dft", "known_error": "In our tests of r²SCAN on nine mostly stiff crystals without moments, the gap's dE/d ln V was on average 1.0 eV from the measured one and its dE/dP 7 meV per GPa, though a soft crystal's error per GPa can be many times that, and those tests say nothing of a magnet's slopes."}, "notes": ["The remaining notes are on the crystal's structure and ground state.", "In our tests on oxides, the gap in r²SCAN with a U missed measured ones by 0.5 eV on average, and was about as often too wide as too narrow.", "r²SCAN+U can choose the wrong magnetic order, or give one to a crystal that really has none."], "caution": "Some of these results are doubtful; see the notes after them.", "structure": {"cell": {"a": 8.667, "b": 6.354, "c": 5.606, "beta": 129.81}, "sites": [["Ni", "2a", 0, 0, 0], ["Ni", "2a", 0.4834, 0, 0.73], ["V", "2a", 0.0346, 0, 0.5371], ["V", "2a", 0.5175, 0, 0.2851], ["O", "2a", 0.2924, 0, 0.7937], ["O", "2a", 0.3066, 0, 0.2967], ["O", "2a", 0.6581, 0, 0.1639], ["O", "2a", 0.684, 0, 0.6812], ["O", "4b", 0.4872, 0.3123, 0.7264], ["O", "4b", 0.4887, 0.3053, 0.2503]], "relaxed_in": "r²SCAN+U (U = 2.4 eV on Ni and 1 eV on V)", "starting_structure": "a calculated one from the Alexandria database"}, "values": {"gap_slope_with_pressure_meV_per_GPa": null, "gap_slope_with_log_volume_eV": null, "least_direct_gap_slope_with_log_volume_eV": null, "log_moment_slope_with_log_volume": -0.1, "hydrostatic_bulk_modulus_GPa": 101}, "ground_state": {"method": "r²SCAN+U", "program": "dft", "energy_above_hull_meV_per_atom": 136, "band_gap_eV": 0.6, "magnetic_order": "ferromagnetic"}, "notes_on_the_results": {"notes": ["With 2% less and more volume (steps of 0.02 in ln V), and the shape and atoms relaxed, in the same magnetic order, the pressure changes by +2.22 and −1.83 GPa, which is a bulk modulus of 101 GPa. Each 1% of volume changes a by 0.43%, b by 0.17% and c by 0.04%, and the angles too.", "The r²SCAN+U gap changes by −1 meV when squeezed and by −34 meV when stretched. Those make no single slope. The squeezed side alone gives a dE/d ln V of 0.04 eV and the stretched side −1.70, and neither counts as a result.", "The least direct gap changes by −26 meV when squeezed and by +49 meV when stretched. Those make no single slope. The squeezed side alone gives a dE/d ln V of 1.30 eV and the stretched side 2.47, and neither counts as a result.", "The integral of the spin density's size, which is 0.27 μB per atom, changes by +0.25% when squeezed and by −0.14% when stretched, so d ln m/d ln V is −0.10. The net moment doesn't change.", "The remaining notes are on the crystal's structure and ground state.", "The crystal's relaxation began in space group I4_1md with 12 atoms in the primitive cell, and didn't keep that symmetry."]}, "run_times": {"this_property": ["r²SCAN+U relaxation in a fixed cell, 7 runs (24 atoms, 192 k-points, spin-polarised): from 94 s (4 steps) to 2.8 min (7 steps) on 16 vCPUs (AMD EPYC), summing to 16 min.", "r²SCAN+U single point, 3 runs (12 atoms, 7×7×7 k-mesh, spin-polarised): 18 to 21 s each on 16 vCPUs (AMD EPYC), summing to 58 s.", "r²SCAN+U single point with band energies, 3 runs (12 atoms, 7×7×7 k-mesh, spin-polarised): from 21 s to 27 s (both of those: bands at 79 k-points) on 16 vCPUs (AMD EPYC), summing to 71 s.", "Together these used 4.8 vCPU-hours."]}}